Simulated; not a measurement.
{"formula": "NiCuAs", "space_group": "P4/nmm", "property": "relaxed structure and formation energy", "method": {"name": "r²SCAN", "program": "dft", "known_error": "On compounds other than oxides and halides in our tests, it missed measured formation enthalpies by 0.06 eV per atom and volumes by 1.6% on average. Its competing phases and elements may have used any of our builds. Put on one zero, their energies agreed within 0.13 meV per atom in nine of ten, but about one magnetic run in fifty ended in another state."}, "notes": ["A learned potential took the relaxation's first steps, and DFT finished it. No distortion of lower symmetry was looked for, except any that an order of spins or orbitals brings, so the crystal may be unstable against one.", "The hull is built from a list of measured and predicted phases of these elements, in the same method. Most of those were relaxed by a learned potential and then loosely by DFT, which in a few left the potential's cell as it was.", "In our tests the cohesive energies of 22 transition metals missed by 0.4 eV per atom on average, and a compound carries its elements' errors in proportion.", "The states at the Fermi level are averaged over about 0.1 eV.", "The formation energy is relative to ferromagnetic fcc Ni, fcc Cu and black As (not its usual form).", "Our list of phases has no other structure of this formula, so none was compared."], "values": {"formation_energy_eV_per_atom": -0.133, "energy_above_hull_meV_per_atom": 67, "cohesive_energy_eV_per_atom": 3.94, "band_gap_eV": 0.0, "states_at_fermi_level_per_eV_per_atom": 0.62, "unenhanced_sommerfeld_coefficient_mJ_per_K2_per_mol_of_atoms": 1.45, "density_g_per_cm3": 8.23, "volume_Å3_per_atom": 13.26, "magnetic_order": "none", "dimensions_of_bonding": 3, "is_polar": false, "nearest_neighbours_Å": {"Cu–As": 2.41, "Ni–As": 2.41}, "neighbours": {"Ni": "4 As at 2.41 Å, 4 Cu at 2.57 Å and 4 Ni at 2.64 Å [NiAs₄ tetrahedron, angles 102 to 113°]", "Cu": "5 As (1 at 2.41 and 4 at 2.65 Å) and 4 Ni at 2.57 Å [1 more As at 3.28 Å]", "As": "4 Ni at 2.41 Å and 5 Cu (1 at 2.41 and 4 at 2.65 Å)"}, "shortest_distances_of_other_pairs_Å": {"Cu–Cu": 3.42}, "lowest_mixture_of_other_formulas": [{"formula": "Ni11As8", "space_group": "P4_12_12", "share_of_atoms": 0.452, "formation_energy_eV_per_atom": -0.309, "structure_is_from": "the Materials Project"}, {"formula": "Cu", "share_of_atoms": 0.333}, {"formula": "NiAs2", "space_group": "Pnnm", "share_of_atoms": 0.214, "formation_energy_eV_per_atom": -0.28, "structure_is_from": "the Materials Project"}], "energy_above_that_mixture_meV_per_atom": 67}, "structure": {"origin_choice": 2, "cell": {"a": 3.738, "c": 5.693}, "sites": [["Ni", "2a", 0.75, 0.25, 0], ["Cu", "2c", 0.25, 0.25, 0.3093], ["As", "2c", 0.25, 0.25, 0.7332]], "relaxed_in": "r²SCAN", "before_relaxation": {"source": "a calculated one from the Alexandria database", "space_group": "P4/nmm", "origin_choice": 2, "cell": {"a": 3.767, "c": 5.779}, "sites": [["Ni", "2a", 0.75, 0.25, 0], ["Cu", "2c", 0.25, 0.25, 0.3092], ["As", "2c", 0.25, 0.25, 0.7306]]}}, "notes_on_the_results": {"notes": ["Through its 4 As, Ni shares edges with 4 Ni and 4 Cu, and corners with 4 Ni (Ni–As–Ni 102°) and 12 Cu. Through its 5 As, Cu shares edges with 4 Ni and 8 Cu, and corners with 12 Ni and 4 Cu (Cu–As–Cu 170°).", "No lower state came from starting with parallel or opposed spins."]}, "run_times": {"relaxation_and_ground_state": ["The learned potential PET-OMat, first guess at the structure, which DFT may not use (6 atoms): 10 s on 4 vCPUs (AMD EPYC).", "r²SCAN single point, 13 runs: from 6 s (6 atoms, 384 k-points, light settings) to 27 s (12 atoms, 192 k-points, spin-polarised, light settings) on 4 vCPUs (AMD EPYC), summing to 3.1 min.", "r²SCAN relaxation (6 atoms, 490 k-points, 6 steps): 16 s on 4 vCPUs (AMD EPYC).", "r²SCAN single point with band energies (6 atoms, 576 k-points, bands at 260 k-points): 18 s on 4 vCPUs (AMD EPYC).", "Together these used 15 vCPU-minutes."]}}